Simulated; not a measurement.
{"formula": "NbNiGe", "space_group": "Pnma", "property": "Raman spectrum", "method": {"name": "harmonic modes at Γ, from force constants by perturbation theory in r²SCAN", "program": "The DFT code, with our own scripts for the modes and their symmetries", "known_error": "In our tests on 8 metals, half of 23 measured Raman lines were met within 2.1%, but three were 13 to 15% off."}, "notes": ["Only a few kinds of bond are examined in naming a mode's motion, so it may also stretch others.", "The lines' areas aren't calculated.", "The k-points can move a metal's low modes far: in our tests a denser mesh raised one by half in one metal, and made a large imaginary one real in another."], "caution": "Some of these results are doubtful; see the notes after them.", "values": {"lines_allowed_by_symmetry": 18, "strongest_line_cm-1": null, "strongest_line_percent_of_area": null, "strongest_line_efficiency_1e-9_per_cm_per_sr": null, "total_efficiency_1e-9_per_cm_per_sr": null, "lines": [{"frequency_cm-1": 74, "symmetry": "Ag", "kinetic_energy_and_motion": "Ni 45%, Ge 38%, Nb 17%"}, {"frequency_cm-1": 107, "symmetry": "B1g", "kinetic_energy_and_motion": "Ge 42%, Ni 29%, Nb 29%"}, {"frequency_cm-1": 114, "symmetry": "Ag", "kinetic_energy_and_motion": "Nb 51%, Ge 42%"}, {"frequency_cm-1": 125, "symmetry": "B2g", "kinetic_energy_and_motion": "Ni 61%, Ge 23%, Nb 15%"}, {"frequency_cm-1": 132, "symmetry": "B3g", "kinetic_energy_and_motion": "Ni 58%, Ge 32%"}, {"frequency_cm-1": 149, "symmetry": "B2g", "kinetic_energy_and_motion": "Nb 62%, Ge 34%"}, {"frequency_cm-1": 162, "symmetry": "B1g", "kinetic_energy_and_motion": "Nb 57%, Ni 42%"}, {"frequency_cm-1": 179, "symmetry": "B3g", "kinetic_energy_and_motion": "Nb 88%"}, {"frequency_cm-1": 182, "symmetry": "B2g", "kinetic_energy_and_motion": "Nb 81%, Ni 17%"}, {"frequency_cm-1": 193, "symmetry": "Ag", "kinetic_energy_and_motion": "Ni 66%, Nb 24%"}, {"frequency_cm-1": 205, "symmetry": "Ag", "kinetic_energy_and_motion": "Nb 80%, Ni 15%"}, {"frequency_cm-1": 217, "symmetry": "B2g", "kinetic_energy_and_motion": "Ni 70%, Ge 28%; stretches Ni–Ge"}, {"frequency_cm-1": 260, "symmetry": "B2g", "kinetic_energy_and_motion": "Ge 68%, Ni 19%; stretches Ni–Ge"}, {"frequency_cm-1": 265, "symmetry": "B2g", "kinetic_energy_and_motion": "Ge 43%, Ni 29%, Nb 27%; stretches Ni–Ge"}, {"frequency_cm-1": 273, "symmetry": "Ag", "kinetic_energy_and_motion": "Ge 58%, Ni 22%, Nb 20%; stretches Ni–Ge"}, {"frequency_cm-1": 284, "symmetry": "Ag", "kinetic_energy_and_motion": "Ge 47%, Ni 45%; stretches Ni–Ge"}, {"frequency_cm-1": 289, "symmetry": "B3g", "kinetic_energy_and_motion": "Ge 60%, Ni 39%; stretches Ni–Ge"}, {"frequency_cm-1": 304, "symmetry": "B1g", "kinetic_energy_and_motion": "Ge 57%, Ni 28%; stretches Ni–Ge"}], "optical_modes_by_where_symmetry_allows_them": {"Raman": "6Ag + 3B1g + 6B2g + 3B3g", "infrared": "5B1u + 2B2u + 5B3u", "neither Raman nor infrared": "3Au"}}, "structure": {"cell": {"a": 6.295, "b": 3.756, "c": 7.173}, "sites": [["Nb", "4c", 0.0168, 0.25, 0.1768], ["Ni", "4c", 0.1592, 0.25, 0.5704], ["Ge", "4c", 0.2826, 0.25, 0.8847]], "relaxed_in": "r²SCAN", "starting_structure": "a calculated one from the Materials Project"}, "ground_state": {"method": "r²SCAN", "program": "dft", "energy_above_hull_meV_per_atom": 0, "magnetic_order": "none"}, "notes_on_the_results": {"notes": ["In r²SCAN the crystal has no gap, so any laser would be in resonance.", "A separate calculation of its harmonic spectrum, by frozen waves, found no imaginary mode at its own wavevectors."]}, "run_times": {"this_property": ["r²SCAN DFPT Γ-point phonons with their ground state (12 atoms, 540 k-points): 32 min on 16 vCPUs (AMD EPYC)."]}}